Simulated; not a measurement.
{"formula": "In2Se", "space_group": "Pnnm", "property": "surface energy and work function", "of": {"face": "(1 1 0)", "termination": "In, with In at 0.30 Å and Se at 1.10 Å beneath it as cut"}, "method": {"name": "r²SCAN+rVV10 on a slab", "program": "dft"}, "notes": ["The cut isn't flat, but goes round some atoms.", "The slab is bare and stoichiometric. A learned potential (PET-OMat) chose its cut and starting positions, from which r²SCAN+rVV10 relaxed it."], "caution": "Some of these results are doubtful; see the notes after them.", "values": {"surface_energy_J_per_m2": null, "work_function_eV": null}, "structure": {"cell": {"a": 11.355, "b": 15.185, "c": 3.867}, "sites": [["In", "4g", 0.0886, 0.1136, 0], ["In", "4g", 0.1845, 0.4791, 0], ["In", "4g", 0.2573, 0.7481, 0], ["In", "4g", 0.3943, 0.1291, 0], ["Se", "4g", 0.0687, 0.3192, 0], ["Se", "4g", 0.1576, 0.9176, 0]], "relaxed_in": "r²SCAN+rVV10", "starting_structure": "a calculated one from the Materials Project", "slab": {"atoms": 48, "thickness_A": 18.2, "surface_cell": {"a": 3.87, "b": 18.96, "gamma": 90.0}}}, "ground_state": {"method": "r²SCAN+rVV10", "program": "dft", "energy_above_hull_meV_per_atom": 124, "magnetic_order": "none"}, "notes_on_the_results": {"notes": ["More than 3.5 Å below the face, neighbouring atoms move 1.2 Å against each other as the slab relaxes, so it may no longer be a piece of this crystal. So its figures are unreliable, and none is given as a value.", "The cut breaks 10.9 In–In (3.12 to 3.31 Å) and 8.2 In–Se (2.76 to 2.97 Å) bonds per nm², besides 2.7 In–In (3.48 Å) contacts, for the two new faces together.", "The remaining notes are on the crystal's structure and ground state.", "Another structure of this formula, one from Alexandria in space group P-3m1, lies 75 meV per atom below the crystal."], "on_the_method": {"known_error": "None applies, since it gives no value."}}, "run_times": {"this_property": ["The learned potential PET-OMat, first guess at the structure, which DFT may not use (24 atoms): 17 s on 4 vCPUs (AMD EPYC).", "The learned potential PET-OMat, screening and relaxations of candidate slabs, 4 runs: from 99 s (at most 112 atoms, 1 face) to 9.3 min (at most 112 atoms, 12 faces) on 16 vCPUs (AMD EPYC), summing to 19 min.", "r²SCAN+rVV10 relaxation in a fixed cell, 6 runs (cell with vacuum): from 42 s (24 atoms, 30 k-points, 5 steps) to 4.0 min (48 atoms, 20 k-points, 11 steps) on 16 vCPUs (AMD EPYC), summing to 13 min.", "r²SCAN+rVV10 single point, 9 runs: from 38 s (24 atoms, 70 k-points, cell with vacuum) to 88 s (48 atoms, 42 k-points, cell with vacuum) on 16 vCPUs (AMD EPYC), summing to 9.1 min.", "Together these used 11 vCPU-hours.", "These runs were for 6 cuts of its faces together."]}}